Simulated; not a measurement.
{"formula": "MgIr2Si2", "space_group": "P4/nmm", "property": "electric field gradients and quadrupole couplings", "method": {"name": "r²SCAN", "program": "dft", "known_error": "These runs use's own PAW data, which differ from the ground state's."}, "notes": ["The gradients are for atoms at rest. Vzz is the tensor's principal value of largest size. A coupling is the size of eQVzz/h, for the isotope's tabulated quadrupole moment Q (Stone, IAEA, INDC(NDS)-0833, 2021). A site's number counts its element's sites in the structure's order.", "Spin–orbit coupling is left out, which can move the gradients at and beside Ir. In our tests it moved some heavy elements' by next to nothing, and Bi's in Bi₂Se₃ by over half."], "caution": "Some of these results are doubtful; see the notes after them.", "values": {"sites": {"Mg": {"Vzz_1e21_V_per_m2": 0.61, "asymmetry": 0.0, "isotope": "25Mg", "quadrupole_coupling_size_MHz": 2.91, "highest_NQR_line_MHz": 0.874}, "Ir1": {"Vzz_1e21_V_per_m2": 28.8, "asymmetry": 0.0, "Vzz_axis": "along c", "isotope": "191Ir", "quadrupole_coupling_size_MHz": 569, "highest_NQR_line_MHz": 285}, "Ir2": {"Vzz_1e21_V_per_m2": -24.4, "asymmetry": 0.0, "Vzz_axis": "along c (towards a neighbouring Si)", "isotope": "191Ir", "quadrupole_coupling_size_MHz": 481, "highest_NQR_line_MHz": 240}, "Si1": {"Vzz_1e21_V_per_m2": -1.89, "asymmetry": 0.0}, "Si2": {"Vzz_1e21_V_per_m2": -3.19, "asymmetry": 0.0}}}, "structure": {"origin_choice": 2, "cell": {"a": 3.928, "c": 10.199}, "sites": [["Mg", "2c", 0.25, 0.25, 0.242], ["Ir", "2a", 0.75, 0.25, 0], ["Ir", "2c", 0.25, 0.25, 0.6373], ["Si", "2b", 0.75, 0.25, 0.5], ["Si", "2c", 0.25, 0.25, 0.8694]], "relaxed_in": "r²SCAN", "starting_structure": "a calculated one, made by putting other elements into a structure from the Materials Project or the Crystallography Open Database and relaxing it with the learned potential PET-OMat"}, "ground_state": {"method": "r²SCAN", "program": "dft", "energy_above_hull_meV_per_atom": 27, "magnetic_order": "none"}, "notes_on_the_results": {"notes": ["By Löwdin's projections in the DFT code, Ir1's d orbitals hold 8.23 electrons, and dxy + dx²−y² − (dxz + dyz)/2 − dz² is −0.24, with z along the axis of Vzz; Ir2's d orbitals hold 8.26 electrons, and dxy + dx²−y² − (dxz + dyz)/2 − dz² is +0.10, with z along the axis of Vzz. These counts move charge from anions to cations, so they compare only between sites with like neighbours, and to about 0.03 electron. A positive imbalance makes Vzz more positive, but uneven p orbitals, which aren't counted, often outweigh it.", "The gradient at Ir1 and Ir2 is less sure than the known error says.", "At Mg, Si1 and Si2, a coarser mesh of k-points may change the gradient by up to a quarter, or by 0.04 × 10²¹ V/m² where it is small."]}, "run_times": {"this_property": ["r²SCAN single point with electric field gradients (10 atoms, 2,560 k-points): 1.8 min on 4 vCPUs (Intel Xeon).", "r²SCAN single point with electric field gradients on a coarser k-mesh as a check (10 atoms, 1,152 k-points): 46 s on 4 vCPUs (Intel Xeon).", "r²SCAN single point (10 atoms, 588 k-points): 15 s on 4 vCPUs (AMD EPYC).", "Together these used 11 vCPU-minutes."]}}